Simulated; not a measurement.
{"formula": "Zn3P2S8", "space_group": "P-4n2", "property": "a U for most anions' p and metals' d shells, and the gap", "method": {"name": "ACBN0, starting from the crystal as relaxed in r²SCAN", "program": "Octopus 16.4; Quantum ESPRESSO 7.5", "run_in": "PBEsol+U by ACBN0", "as_run": ["Octopus calculated a U, less its J, for each shell below, from its own orbitals and occupations by ACBN0, self-consistently in PBEsol, without spin or spin–orbit coupling and with no atom moved."], "by_quantity": ["band gap: PBEsol with ACBN0's U's"], "in_general": "ACBN0 gives most anions' p shells and most metals' filled or filling d shells a U, from their Hartree–Fock energy, self-consistently in PBEsol without spin–orbit coupling. Its orbitals aren't orthogonalised, which can change gaps by 1 eV. A magnet starts from its ground state's order, and its orbitals' states aren't searched. On 67 crystals, four magnetic, our tests missed measured gaps by 0.5 eV on average, and by up to 2.4. Octopus calculates the U's and the bands, and Quantum ESPRESSO checks the gap with the same U's. Our own scripts read the gaps from them."}, "notes": ["Octopus calculated a U, less its J, for each shell below, from its own orbitals and occupations by ACBN0, self-consistently in PBEsol, without spin or spin–orbit coupling and with no atom moved.", "The band edges were sought on the k-mesh, and at the ground state's own edges and nearest valleys."], "values": {"band_gap_by_ACBN0_in_eV": 2.98, "mean_U_of_the_most_electronegative_anion's_p_shell_by_ACBN0_in_eV": 4.0}, "structure": {"cell": {"a": 7.833, "c": 9.096}, "sites": [["Zn", "2a", 0, 0, 0], ["Zn", "4h", 0, 0.5, 0.0154], ["P", "4f", 0.2423, 0.2577, 0.25], ["S", "8i", 0.0235, 0.7485, 0.8622], ["S", "8i", 0.0312, 0.237, 0.3749]], "relaxed_in": "r²SCAN", "starting_structure": "a measured one from the Crystallography Open Database"}, "notes_on_the_results": {"notes": ["Hubbard U: Zn1 3d 11.49, Zn2 3d 10.91, P 3p 0.30, S1 3p 4.00 and S2 3p 4.08 eV. No other shell gets one. A state counts towards a U by its share on that shell, so the U is smaller, often by half, where the shell's band mixes with another.", "Band gap: those U's give 2.98 eV (Quantum ESPRESSO, which checks it, gives 3.00 eV). It is direct. In plain PBEsol, on the same structure, the gap is 2.29 eV."]}, "run_times": {"this_calculation": ["Octopus, PBEsol ACBN0 self-consistent DFT+U ground state with a second run without U (26 atoms, 2×2×2 k-mesh, 46×46×54 real-space grid): 73 min on 16 vCPUs (AMD EPYC)."]}}